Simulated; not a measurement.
{"formula": "C16H15NO2", "space_group": "P1", "property": "orbital make-up of the electronic states", "method": {"name": "r²SCAN+rVV10, with Löwdin's projections of the states", "program": "our DFT code", "known_error": "In our tests on 61 crystals, our DFT code and VASP agreed within 0.05 eV on a centre and 1 point on a share nine times in ten, but another choice of orbitals often changes a share by 10 to 60% of itself, and typically moves a centre by 0.1 eV, or by 0.3 for an early metal's d and 0.7 for a metal's p."}, "notes": ["Our DFT code projects the states on free atoms' orbitals, made orthogonal by Löwdin's method, and our own script averages over energy, so counts and shares are approximate.", "A shell's centre is the mean energy of the middle 80% of its filled states, over all its element's atoms, and its marks are the means around their 10% and 90% points. Its count includes its share of the bonds, so a formally empty shell has one too.", "What a shell has below the lowest energy that is counted, as in the 2s bands of N, O and F, is left out, so its count can be short.", "Energies are from the valence-band top, and states are counted down to −12 eV. A shell may have gaps between its marks, so its centre is a mean and needn't be a level. Weight in a distant band can pull a mark far out, and the centre too.", "The shares of the highest filled and the lowest empty state are means over any states that are degenerate with them. Those within 0.3 eV can differ, since a flatter band nearby can outweigh that state.", "The rest of the states lies in shells that aren't named, such as most elements' outer s, or in no orbital, as between the atoms.", "The remaining notes are on the crystal's structure and ground state.", "In a crystal of molecules, the gap in r²SCAN+rVV10 was typically 35 to 45% narrower than by G₀W₀ in our tests."], "values": {"filled_shells": {"C 2p": {"electrons_per_atom": 2.8, "centre_eV": -4.45, "lower_mark_eV": -9.2, "upper_mark_eV": -0.7}, "H 1s": {"electrons_per_atom": 0.7, "centre_eV": -5.33, "lower_mark_eV": -9.8, "upper_mark_eV": -2.6}, "O 2p": {"electrons_per_atom": 4.6, "centre_eV": -3.32, "lower_mark_eV": -6.7, "upper_mark_eV": -0.2}, "N 2p": {"electrons_per_atom": 3.8, "centre_eV": -5.39, "lower_mark_eV": -10.0, "upper_mark_eV": -0.8}}, "shares_within_0.3_eV_of_the_valence_band_top_percent": {"O 2p": 48, "C 2p": 44, "N 2p": 4, "H 1s": 1, "the rest": 4}, "shares_within_0.3_eV_of_the_conduction_band_bottom_percent": {"C 2p": 72, "O 2p": 23, "N 2p": 1, "H 1s": 1, "the rest": 4}, "shares_of_the_highest_filled_state_percent": {"O 2p": 47, "C 2p": 42, "N 2p": 6, "H 1s": 1, "the rest": 4}, "shares_of_the_lowest_empty_state_percent": {"C 2p": 71, "O 2p": 23, "N 2p": 1, "H 1s": 1, "the rest": 4}}, "structure": {"cell": {"a": 8.507, "b": 9.556, "c": 9.701, "alpha": 92.82, "beta": 113.85, "gamma": 115.69}, "sites": [["C", "1a", 0, 0, 0], ["C", "1a", 0.0242, 0.3137, 0.5006], ["C", "1a", 0.0554, 0.8526, 0.5467], ["C", "1a", 0.0342, 0.5454, 0.0518], ["C", "1a", 0.0467, 0.0712, 0.8755], ["C", "1a", 0.1864, 0.5323, 0.1961], ["C", "1a", 0.2697, 0.049, 0.2589], ["C", "1a", 0.4385, 0.1749, 0.4141], ["C", "1a", 0.4477, 0.7338, 0.6005], ["C", "1a", 0.4537, 0.6518, 0.4652], ["C", "1a", 0.4381, 0.9127, 0.9562], ["C", "1a", 0.487, 0.4434, 0.0355], ["C", "1a", 0.5006, 0.4284, 0.8976], ["C", "1a", 0.5194, 0.8185, 0.0219], ["C", "1a", 0.5428, 0.041, 0.9095], ["C", "1a", 0.6401, 0.2161, 0.4457], ["C", "1a", 0.6527, 0.4926, 0.1798], ["C", "1a", 0.6629, 0.7227, 0.4887], ["C", "1a", 0.6755, 0.1821, 0.3228], ["C", "1a", 0.6801, 0.4653, 0.9045], ["C", "1a", 0.7023, 0.8506, 0.0378], ["C", "1a", 0.7426, 0.8479, 0.4273], ["C", "1a", 0.7258, 0.0724, 0.925], ["C", "1a", 0.7819, 0.6633, 0.5793], ["C", "1a", 0.799, 0.3003, 0.5964], ["C", "1a", 0.8058, 0.9758, 0.9872], ["C", "1a", 0.8322, 0.5259, 0.187], ["C", "1a", 0.8473, 0.5137, 0.0493], ["C", "1a", 0.867, 0.2312, 0.35], ["C", "1a", 0.9376, 0.9119, 0.4555], ["C", "1a", 0.977, 0.7277, 0.6088], ["C", "1a", 0.9902, 0.349, 0.6236], ["H", "1a", 0.0666, 0.6799, 0.6802], ["H", "1a", 0.0638, 0.1917, 0.8858], ["H", "1a", 0.1119, 0.4163, 0.7407], ["H", "1a", 0.1731, 0.3487, 0.5213], ["H", "1a", 0.2075, 0.9037, 0.569], ["H", "1a", 0.1842, 0.0804, 0.8874], ["H", "1a", 0.1917, 0.2165, 0.1881], ["H", "1a", 0.3114, 0.765, 0.3126], ["H", "1a", 0.2971, 0.6775, 0.5851], ["H", "1a", 0.294, 0.8855, 0.9425], ["H", "1a", 0.3476, 0.4172, 1.0313], ["H", "1a", 0.3974, 0.5234, 0.4578], ["H", "1a", 0.371, 0.3862, 0.7846], ["H", "1a", 0.438, 0.7188, 0.0584], ["H", "1a", 0.5005, 0.8619, 0.6076], ["H", "1a", 0.4818, 0.1164, 0.8595], ["H", "1a", 0.5434, 0.725, 0.7116], ["H", "1a", 0.5539, 0.1189, 0.2052], ["H", "1a", 0.6425, 0.5051, 0.287], ["H", "1a", 0.6523, 0.8951, 0.3556], ["H", "1a", 0.7195, 0.5638, 0.625], ["H", "1a", 0.6919, 0.4537, 0.7981], ["H", "1a", 0.765, 0.7763, 0.0883], ["H", "1a", 0.7715, 0.3277, 0.691], ["H", "1a", 0.8048, 0.1715, 0.8865], ["H", "1a", 0.8937, 0.206, 0.2539], ["H", "1a", 0.9603, 0.563, 0.2999], ["H", "1a", 0.9279, -0.005, 0.7587], ["H", "1a", 0.9982, 1.0087, 0.4066], ["H", "1a", 0.9931, 0.8828, 0.9913], ["O", "1a", 0.0636, 0.562, 0.939], ["O", "1a", 0.1751, 0.3983, 0.1865], ["O", "1a", 0.2434, 0.9101, 0.2382], ["O", "1a", 0.4005, 0.2314, 0.5042], ["N", "1a", 0.1629, 0.1011, 0.1569], ["N", "1a", 0.3175, 0.6607, 0.3188]], "relaxed_in": "r²SCAN+rVV10", "starting_structure": "a measured one from the Crystallography Open Database"}, "ground_state": {"method": "r²SCAN+rVV10", "program": "our DFT code", "energy_above_hull_meV_per_atom": 173, "magnetic_order": "none"}, "notes_on_the_results": {"notes": ["The remaining notes are on the crystal's structure and ground state.", "Its volume ends 8% smaller than in the measured structure from which it began. The calculation leaves out thermal and zero-point expansion."]}, "run_times": {"this_property": ["Our DFT code, r²SCAN+rVV10 single point with density of states (68 atoms, 36 k-points, 392-point k-mesh for the density of states): 10 min on 16 vCPUs (Intel Xeon)."]}}